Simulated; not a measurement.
{"film": "amorphous In–Ga–Zn oxide (In:Ga:Zn = 2:1:1)", "defect": "one added Cl", "series": "Added Cl atoms in amorphous In–Ga–Zn oxide (In:Ga:Zn = 2:1:1), from site to site", "method": "Plane-wave PAW DFT in our DFT code, at the one k-point (¼, ¼, ¼) and at the film's own fixed lattice. r²SCAN found the structures, with the middle of a smooth cutoff at 330 eV in the searches and then at 540 eV. HSE06, DD-PBE0 and HISS are single points at those structures, at 510 eV. DD-PBE0 has 1/ε∞ = 0.267 of exact exchange, by the film's calculated ε∞, and HISS is a double range-separated hybrid. An even number of electrons was relaxed without spin, and then tested for a lower magnetic state in r²SCAN, but not in the hybrids. \"HSE06, relaxed\" is no single point, but has each structure converged again in HSE06. At each charge DFT relaxed starting structures about the site. Where a first round of those gave a form of the wanted sort, with an even number of electrons, a learned potential proposed more. The lowest form of that sort was taken, which needn't be the lowest in the cell. Where hops were searched, it then settled, step by step, into any lower minimum that it reaches with its charge kept, either over less than 0.2 eV or, if that minimum is no hop away, by a way no higher than its lowest hop. The film wasn't annealed about it. Only the ion Cl⁻ was searched, between the film's atoms or in the place of an O that it pushes out. The first starts lay within about 3.5 Å of the chosen O, and were followed wherever they relaxed to. A formation energy has the Fermi level at the same method's conduction edge, counts Cl from ½Cl₂ at rest, and has Kumagai and Oba's correction for a charge's images. The edges are from a 2×2×2 mesh through Γ. Electrons that spread over more than a quarter of the atoms are the band's, and give no value. Atoms' charges and spins, lengths and harmonic wavenumbers are r²SCAN's, the last with all but the defect's own atoms held. A free energy adds the ideal gases, those atoms' modes and an O₂'s spin states, less the chosen O's three modes for each O of the film that those atoms include or replace, and no other change in the film's vibrations or edges. To see whether the glass itself had relaxed, each of r²SCAN's forms was undone and relaxed, which can miss a gain. A form one hop away wasn't, and may include one. It's the end of a hop that was recorded, and others may end lower. In, Ga and Zn count as bonded to O, F or N within 2.65, 2.35 and 2.5 Å, and to Cl within 0.35 more. Two anions are bonded within 2.1 Å, or 2.3 with Cl. A metal's count of O leaves out an added O₂. Its bond to O is broken or made if it passes that length by 0.15 Å on both sides. Coordinates are in Å from the middle of the defect's anions, or from the O that has most of a lone hole, as are a form's distances to the chosen site and to other forms. The film's change leaves out any atom that is added or taken out, with its bonds.", "film's_making": "The film is modelled by 8 cubic, periodic and stoichiometric cells of 171 atoms, with no surface and no hydrogen of their own. A learned potential cooled each from a melt, at 10 K/ps from 1,900 to 700 K, at no pressure. r²SCAN relaxed the cells to zero pressure, though a cube keeps a shear stress of about 1 GPa, and aged them: it put a vacancy (neutral, and +2) or a proton at each O, or a hydride beside each metal atom, relaxed, undid that and relaxed again, and kept any form that was over 0.04 eV lower with no O–O or metal–metal bond. A wider search can still find lower ones. A sputtered or ALD film isn't made so, and its structure may differ.", "known_errors": "At 30 sites of ten such defects in three compositions, r²SCAN's search was repeated with up to twice the starts and other random shakes. Of their 55 forms, 51 kept their energy within 0.05 eV. The other four differed by 0.3 to 0.5 eV (20 to 35% of r²SCAN's mean gap), two each way, so a search can miss a lower form. In cells four times as large, relaxed again in r²SCAN at the lower cutoff and with no new search, 55 formation energies moved by 0.13 eV, and 39 levels by 0.12 (root mean squares; both about 9% of that gap). Those of charged added O, of two holes and of two trapped electrons moved by up to 0.5. At the same structures, 16 r²SCAN levels differed in VASP by 0.04 eV, and 47 formation energies by 0.08 (root mean squares; 3 and 6% of that gap).", "lab_check": "No energy or level of this defect in an amorphous film was compared with a measurement, so those and their trends with composition are unchecked. In crystals, the enthalpies of making ZnCl₂, GaCl₃ and InCl₃ from their metals' oxides and Cl₂, with O₂ given off, were compared with measured ones, at 298 K and with r²SCAN's harmonic modes. HSE06's were 0.06 eV off for each Cl (a root mean square; 25% of these small enthalpies), within our bar of 0.2 eV, r²SCAN's 28%, DD-PBE0's 24% and HISS's 9%. HSE06's changes between metals were off by 12% of the measured changes, within our bar of 50%. None has dispersion, which would lower these open crystals, so errors may cancel there. HSE06's gap of amorphous InGaZnO₄ is 21% under measured ones, and DD-PBE0's and HISS's are 8 to 9% over.", "cell": {"atoms": "In36 Ga18 Zn18 O99", "side_Å": 13.19, "film's_density_g/cm³": 6.1}, "site": "cell 5, site 77, an O that was chosen at random, apart from its cell's others", "cell's_gap_eV": {"r²SCAN": 1.26, "HSE06": 2.34, "DD-PBE0": 3.2, "HISS": 3.25, "HSE06, relaxed": 2.39}, "calculated_static_permittivity_in_the_correction": 13.8, "charges": [{"charge": "−1", "starting_structures": "45", "it_is": "a chloride ion", "its_anions": [{"atom": "Cl", "its_metals_(and_how_many_O_each_has)": "In at 2.58 Å (5 O), In at 2.65 Å (4 O)", "Bader_charge_e": -0.65}], "from_the_chosen_site_Å": 7.71, "film's_change": {"furthest_move": "O by 0.52 Å", "move_over_0.5_Å": "1 O"}, "atoms_within_3.5_Å_xyz": "Cl 0.00 0.00 0.00; In -2.16 -0.93 1.06; In -0.62 0.47 -2.54; O -3.04 0.91 0.42; O -0.39 -1.60 -2.78; O 2.19 -0.64 -2.45; O -1.04 -1.37 2.89; O -0.71 2.54 -2.09; O -1.86 -2.82 0.02; O 2.98 1.64 -0.35", "its_own_atoms'_wavenumbers_cm⁻¹": [205, 177, 105], "formation_energy_eV": {"r²SCAN": -1.8, "HSE06": -1.62, "DD-PBE0": -2.0, "HISS": -2.03, "HSE06, relaxed": -1.65}, "of_which_the_images'_correction_in_r²SCAN_eV": 0.11, "to_add_for_a_free_energy_eV": {"against": "1 bar of Cl₂", "100 °C": 0.32}}], "note_on_the_runs": "A run of rough relaxations has up to four, with the time of all and the steps of the longest.", "run_times": ["rough r²SCAN relaxations of a search, in our DFT code, 13 runs (171 to 172 atoms): 73 to 3,151 s each on 4 vCPUs (AMD EPYC, Intel Xeon).", "relaxations with a learned potential, and not DFT (172 atoms): 7 s on one shared H100.", "r²SCAN relaxation and single point, in our DFT code, 2 runs (171 to 172 atoms): 189 to 425 s each on 8 vCPUs (AMD EPYC, Intel Xeon).", "single points in HSE06, DD-PBE0, HISS, with the search for lower states, in our DFT code, 2 runs (171 to 172 atoms): 45 to 59 s each on one H100.", "HSE06 relaxation and single point, in our DFT code (172 atoms): 30 s on one H100.", "r²SCAN force constants by finite differences, in our DFT code, 2 runs (171 to 172 atoms): 364 to 694 s each on 8 vCPUs (AMD EPYC, Intel Xeon).", "the molecule Cl₂ in each method, with its modes, in our DFT code (2 atoms): 168 s on 8 vCPUs (AMD EPYC).", "rough r²SCAN relaxations of a search, in our DFT code (171 atoms): 49 s on 8 vCPUs (AMD EPYC).", "HSE06 relaxation and single point, in our DFT code (171 atoms): 23 s on one H200.", "single points in r²SCAN, HSE06, DD-PBE0, HISS, with the search for lower states, in our DFT code (171 atoms): 144 s on one H200.", "single points in HSE06, with the search for lower states, in our DFT code (171 atoms): 37 s on one H200."]}